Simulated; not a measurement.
{"formula": "Ca3MgU2N6", "space_group": "C2/m", "property": "electric field gradients and quadrupole couplings", "method": {"name": "r²SCAN", "program": "dft", "known_error": "In our tests on 74 crystals, none a known magnet or with a U, 83 quadrupole couplings lay typically 10% from the measured ones, but small ones can be far off, and in four salts with nearly degenerate d orbitals Fe's Mössbauer splittings were mostly 1.6 to 3 times too large."}, "notes": ["The gradients are for atoms at rest. Vzz is the tensor's principal value of largest size. A coupling is the size of eQVzz/h, for the isotope's tabulated quadrupole moment Q (Stone, IAEA, INDC(NDS)-0833, 2021). A site's number counts its element's sites in the structure's order.", "Spin–orbit coupling is left out, which can move the gradients at and beside U. In our tests it moved some heavy elements' by next to nothing, and Bi's in Bi₂Se₃ by over half.", "The gradients are those of the magnetic state, whose order, uneven filling of the orbitals or slight distortion can give a site a gradient or an asymmetry that the structure's symmetry forbids. Where it makes a site's atoms differ, the largest is given. An NQR line leaves out the hyperfine field of that order, which would split it.", "The remaining notes are on the crystal's structure and ground state.", "A partly filled 5f shell has several states in r²SCAN, and a calculation can end in one that is up to 0.1 eV per atom above the lowest, with another gap and another ranking of the magnetic orders. In our tests against measurement, r²SCAN bound U₂N₃ too strongly, by 0.12 to 0.15 eV per atom, though it had UN's formation energy right.", "The ground state's moments on uranium are the spins alone, without the orbital moments that spin–orbit coupling brings. The real moments on uranium, and their order, may be quite different, or they may vanish.", "r²SCAN puts the filled 5f levels of uranium too high and the empty ones too low, so the real gap may be much wider than r²SCAN's.", "With spin–orbit coupling a gap in r²SCAN is usually too narrow, so it needn't be nearer the real one than the gap without.", "r²SCAN can choose the wrong magnetic order, or give one to a crystal that really has none."], "caution": "Some of these results are doubtful; see the notes after them.", "structure": {"cell": {"a": 14.63, "b": 3.508, "c": 6.915, "beta": 104.96}, "sites": [["Ca", "2a", 0, 0, 0], ["Ca", "4i", 0.3392, 0, 0.6638], ["Mg", "2c", 0, 0, 0.5], ["U", "4i", 0.3392, 0, 0.182], ["N", "4i", 0.1619, 0, 0.6028], ["N", "4i", 0.1779, 0, 0.0631], ["N", "4i", 0.4876, 0, 0.2499]], "relaxed_in": "r²SCAN", "starting_structure": "a calculated one from the Alexandria database"}, "values": {"sites": {"Ca1": {"Vzz_1e21_V_per_m2": 2.69, "asymmetry": 0.55, "isotope": "43Ca", "quadrupole_coupling_size_MHz": 2.65, "highest_NQR_line_MHz": 0.55}, "Ca2": {"Vzz_1e21_V_per_m2": -2.68, "asymmetry": 0.41, "isotope": "43Ca", "quadrupole_coupling_size_MHz": 2.64, "highest_NQR_line_MHz": 0.557}, "Mg": {"Vzz_1e21_V_per_m2": -1.19, "asymmetry": 0.26, "isotope": "25Mg", "quadrupole_coupling_size_MHz": 5.74, "highest_NQR_line_MHz": 1.7}, "U": {"Vzz_1e21_V_per_m2": null}, "N1": {"Vzz_1e21_V_per_m2": -1.0, "asymmetry": 0.83, "Vzz_axis": "along b", "isotope": "14N", "quadrupole_coupling_size_MHz": 0.495, "highest_NQR_line_MHz": 0.474}, "N2": {"Vzz_1e21_V_per_m2": 1.01, "asymmetry": 0.88, "Vzz_axis": "at 81° to its shortest bond (to U)", "isotope": "14N", "quadrupole_coupling_size_MHz": 0.499, "highest_NQR_line_MHz": 0.484}, "N3": {"Vzz_1e21_V_per_m2": -2.22, "asymmetry": 0.05, "Vzz_axis": "towards a neighbouring U", "isotope": "14N", "quadrupole_coupling_size_MHz": 1.1, "highest_NQR_line_MHz": 0.836}}}, "ground_state": {"method": "r²SCAN", "program": "dft", "energy_above_hull_meV_per_atom": 41, "magnetic_order": "antiferromagnetic"}, "notes_on_the_results": {"notes": ["In 10²¹ V/m², Vzz comes out as +33.6 (asymmetry 0.24) at U. That isn't given as a value, since the f shell may be partly filled, and this calculation can't be relied on for which of its orbitals are filled.", "By Löwdin's projections, N1's p orbital along the axis of Vzz holds 1.40 electrons, and the two across it 1.42 each on average; N2's p orbital along the axis of Vzz holds 1.36 electrons, and the two across it 1.37 each on average; N3's p orbital along the axis of Vzz holds 1.40 electrons, and the two across it 1.43 each on average. These counts move charge from anions to cations, so they compare only between sites with like neighbours, and to about 0.03 electron. In our tests an imbalance of under 0.2 electron followed the gradient poorly.", "Where the asymmetry is near 1, Vzz's sign and axis say little."]}, "run_times": {"this_property": ["r²SCAN single point with electric field gradients (24 atoms, 120 k-points, spin-polarised): 36 s on 16 vCPUs (AMD EPYC).", "r²SCAN single point (24 atoms, 120 k-points, spin-polarised): 90 s on 16 vCPUs (Intel Xeon).", "Together these used 34 vCPU-minutes."]}}